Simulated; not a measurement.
{"formula": "K2AuBr2Cl2", "space_group": "Fmmm", "property": "orbital make-up of the electronic states", "method": {"name": "r²SCAN+rVV10, with Löwdin's projections of the states", "program": "our DFT code", "known_error": "In our tests on 61 crystals, our DFT code and VASP agreed within 0.05 eV on a centre and 1 point on a share nine times in ten, but another choice of orbitals often changes a share by 10 to 60% of itself, and typically moves a centre by 0.1 eV, or by 0.3 for an early metal's d and 0.7 for a metal's p."}, "notes": ["Our DFT code projects the states on free atoms' orbitals, made orthogonal by Löwdin's method, and our own script averages over energy, so counts and shares are approximate.", "A shell's centre is the mean energy of the middle 80% of its filled states, over all its element's atoms, and its marks are the means around their 10% and 90% points. Its count includes its share of the bonds, so a formally empty shell has one too.", "Energies are from the valence-band top, and states are counted down to −12 eV, or −17 for K 3p, Br 4p and Cl 3p. A shell may have gaps between its marks, so its centre is a mean and needn't be a level. Weight in a distant band can pull a mark far out, and the centre too.", "The shares of the highest filled and the lowest empty state are means over any states that are degenerate with them. Those within 0.3 eV can differ, since a flatter band nearby can outweigh that state.", "The rest of the states lies in shells that aren't named, such as most elements' outer s, or in no orbital, as between the atoms. Most metals' empty p shells aren't projected on, so their neighbours' counts and shares take in part of that weight.", "These states are calculated without spin–orbit coupling, which would split Au 5d and Br 4p.", "The remaining notes are on the crystal's structure and ground state.", "Without a U, the gap in r²SCAN+rVV10 of a compound with moments on an open d shell can be several times too narrow.", "r²SCAN+rVV10 can choose the wrong magnetic order, or give one to a crystal that really has none."], "caution": "The crystal's structure or ground state is in some doubt; see the notes after the results.", "values": {"filled_shells": {"K 3p": {"electrons_per_atom": 6.0, "centre_eV": -13.18, "lower_mark_eV": -13.2, "upper_mark_eV": -13.1}, "Au 5d": {"electrons_per_atom": 9.4, "centre_eV": -3.87, "lower_mark_eV": -5.5, "upper_mark_eV": -1.9}, "Br 4p": {"electrons_per_atom": 5.5, "centre_eV": -2.49, "lower_mark_eV": -4.6, "upper_mark_eV": -1.5}, "Cl 3p": {"electrons_per_atom": 5.6, "centre_eV": -3.39, "lower_mark_eV": -5.3, "upper_mark_eV": -2.1}}, "shares_within_0.3_eV_of_the_valence_band_top_percent": {"Br 4p": 38, "Au 5d": 32, "Cl 3p": 27, "the rest": 3}, "shares_within_0.3_eV_of_the_conduction_band_bottom_percent": {"Au 5d": 36, "Br 4p": 35, "Cl 3p": 25, "the rest": 3}, "shares_of_the_highest_filled_state_percent": {"Br 4p": 39, "Au 5d": 30, "Cl 3p": 29, "the rest": 2}, "shares_of_the_lowest_empty_state_percent": {"Au 5d": 37, "Br 4p": 35, "Cl 3p": 23, "the rest": 4}}, "structure": {"cell": {"a": 8.15, "b": 9.592, "c": 10.882}, "sites": [["K", "8f", 0.25, 0.25, 0.25], ["Au", "4a", 0, 0, 0], ["Br", "8h", 0, 0.2707, 0], ["Cl", "8i", 0, 0, 0.2221]], "relaxed_in": "r²SCAN+rVV10", "starting_structure": "a calculated one from the Alexandria database"}, "ground_state": {"method": "r²SCAN+rVV10", "program": "our DFT code", "energy_above_hull_meV_per_atom": 43, "magnetic_order": "antiferromagnetic"}, "notes_on_the_results": {"notes": ["The highest energy at which K 3p holds most of the states is −13.03 eV, and the next band begins 6.85 eV above that.", "The remaining notes are on the crystal's structure and ground state.", "A non-collinear magnetic order, of which none was calculated, is likely to be lower."]}, "run_times": {"this_property": ["Our DFT code, r²SCAN+rVV10 single point with density of states (14 atoms, 75 k-points, 405-point k-mesh for the density of states, spin-polarised): 51 s on 16 vCPUs (Intel Xeon)."]}}